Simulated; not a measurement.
{"formula": "Gd3NSe3", "space_group": "Pnma", "property": "refractive index and optical absorption", "method": {"name": "r²SCAN by independent particles, moved to HSE06's gap, without excitons, local fields, phonons or spin–orbit coupling", "program": "dft", "known_error": "We have no test on magnets, and in our tests on 54 other crystals with direct gaps over 1.2 eV, it missed the refractive index measured below the gap by 3% on average."}, "notes": ["In a magnet one shift for all transitions is crude, and those within an ion's own shell, which colour many such crystals, are missing. r²SCAN misplaces the f levels of Gd, so the transitions from or to them are unreliable.", "The onsets share the error of HSE06's gap. In our tests on 150 semiconductors to which it gave 1 to 4 eV, HSE06 missed the measured gap by 0.3 eV on average, and was up to about 1 eV too narrow in ionic ones.", "The remaining notes are on the crystal's structure and ground state.", "The gap in r²SCAN is typically 20 to 30% too narrow, by our tests.", "r²SCAN can choose the wrong magnetic order, or give one to a crystal that really has none."], "caution": "Some of these results are doubtful; see the notes after them.", "structure": {"cell": {"a": 12.657, "b": 4, "c": 13.221}, "sites": [["Gd", "4c", 0.0433, 0.25, 0.1512], ["Gd", "4c", 0.0642, 0.25, 0.6326], ["Gd", "4c", 0.2041, 0.25, 0.8587], ["N", "4c", 0.0375, 0.25, 0.7963], ["Se", "4c", 0.096, 0.25, 0.3958], ["Se", "4c", 0.2768, 0.25, 0.1878], ["Se", "4c", 0.3708, 0.25, 0.4944]], "relaxed_in": "r²SCAN", "starting_structure": "a calculated one from the Materials Project"}, "values": {"refractive_index_at_long_wavelengths": 2.67, "electronic_permittivity": 7.15, "refractive_index_at_589_nm": 2.95, "refractive_index_at_589_nm_by_polarisation": {"along a": 2.96, "along b": 2.96, "along c": 2.94}, "birefringence_at_long_wavelengths": 0.016, "birefringence_at_589_nm": 0.022, "abbe_number": null, "onset_of_direct_absorption_at_1_per_μm_eV": 2.26, "onset_above_band_gap_eV": 0.4, "onset_of_direct_absorption_at_10_per_μm_eV": 2.91, "direct_absorption_at_589_nm_per_μm": 0.33, "efficiency_of_an_ideal_solar_cell_0.5_μm_thick_by_direct_absorption_percent": 14.7}, "ground_state": {"method": "r²SCAN", "program": "dft", "energy_above_hull_meV_per_atom": 0, "magnetic_order": "ferrimagnetic", "kind_of_order_is_decided_in_this_method": false}, "notes_on_the_results": {"notes": ["Every transition is moved up by 0.41 eV, which makes the least direct gap 1.86 eV, as in HSE06. That is also its band gap.", "The transition across r²SCAN's least direct gap, at Γ, is forbidden or nearly so: its Kane energy 2|p|²/m is under 0.01 eV. The first transition at that point whose mean Kane energy is 1 eV or more lies 0.91 eV higher.", "Direct absorption that is under 1 per μm, but can still matter in a thick piece, begins at the least direct gap of 1.86 eV.", "Some polarisation reaches 1 per μm at 2.19 eV, and at 2.49 eV all of them do, a spread of 0.30 eV. By axis, it is first reached at 2.19 eV along a, 2.49 eV along b and 2.21 eV along c.", "Up to 9 eV, the mean ε₂, smoothed by 0.1 eV, has a peak of 9.7 at 5.7 eV.", "Light of 589 nm lies above the direct gap, so the index there is the real part of a complex one, which we haven't tested and which can change fast with the wavelength. The mean index rises by 0.2786 from 656 to 486 nm, for an Abbe number of 7.0, which doesn't count, since the crystal absorbs at or near those wavelengths.", "Sunlight (AM1.5G) offers 17.9 mA/cm² above the band gap of 1.86 eV, of which a film 500 nm thick on a mirror, with no reflection at its front, absorbs 10.3. With only the radiative loss of a perfect absorber with that gap, a film's efficiency would be 14.7%.", "The remaining notes are on the crystal's structure and ground state.", "Learned potentials relaxed some other structures of this formula and put them higher, and DFT didn't calculate them, so one may still be lower.", "The magnetic order is undecided, since the lowest states are too close to rank with confidence.", "The gap depends on the order: in r²SCAN and on the same k-points, another state, with opposed spins and no net moment, has a gap that is 0.07 eV wider."]}, "run_times": {"this_property": ["HSE06 single point with band energies (28 atoms, 12 k-points, bands at 2 k-points, spin-polarised): 70 s on 32 vCPUs (AMD EPYC).", "PBEsol+U single point (28 atoms, 4 k-points, spin-polarised): 12 s on 4 vCPUs (Intel Xeon 6975P-C).", "HSE06 single point (28 atoms, 12 k-points, spin-polarised): 63 s on 32 vCPUs (AMD EPYC).", "r²SCAN single point with independent-particle optics (28 atoms, 81 k-points, 495 bands, k·p interpolation between the k-points, spin-polarised): 4.3 min on 16 vCPUs (AMD EPYC).", "r²SCAN single point with independent-particle optics (28 atoms, 81 k-points, 1 k-point for the optics, 185 empty bands, spin-polarised): 4.1 min on 16 vCPUs (AMD EPYC).", "Together these used 3.4 vCPU-hours."]}}